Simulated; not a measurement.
{"formula": "Y2Ni4GaSn3", "space_group": "P-4m2", "property": "electric field gradients and quadrupole couplings", "method": {"name": "r²SCAN", "program": "our DFT code", "known_error": "In our tests on 74 crystals, 83 quadrupole couplings of various elements lay typically 10% from the measured ones, and within 25% four times in five, though small ones can be far off."}, "notes": ["The gradients are for atoms at rest. Vzz is the tensor's principal value of largest size. A coupling is the size of eQVzz/h, for the isotope's tabulated quadrupole moment Q (Stone, IAEA, INDC(NDS)-0833, 2021). A site's number counts its element's sites in the structure's order.", "Spin–orbit coupling is left out, which can move the gradients at and beside Sn. In our tests it moved some heavy elements' by next to nothing, and Bi's in Bi₂Se₃ by over half."], "caution": "Some of these results are doubtful; see the notes after them.", "structure": {"cell": {"a": 4.233, "c": 10.212}, "sites": [["Y", "2g", 0, 0.5, 0.2523], ["Ni", "1a", 0, 0, 0], ["Ni", "1b", 0.5, 0.5, 0], ["Ni", "2g", 0, 0.5, 0.6264], ["Ga", "1c", 0.5, 0.5, 0.5], ["Sn", "1d", 0, 0, 0.5], ["Sn", "2g", 0, 0.5, 0.8676]], "relaxed_in": "r²SCAN", "starting_structure": "a guess, made by putting other elements into a known structure and scaling its cell"}, "values": {"sites": {"Y": {"Vzz_1e21_V_per_m2": 2.22, "asymmetry": 0.32}, "Ni1": {"Vzz_1e21_V_per_m2": null}, "Ni2": {"Vzz_1e21_V_per_m2": 0.08, "asymmetry": 0.0, "isotope": "61Ni", "quadrupole_coupling_size_MHz": 0.304, "highest_NQR_line_MHz": 0.152}, "Ni3": {"Vzz_1e21_V_per_m2": 0.66, "asymmetry": 0.34, "isotope": "61Ni", "quadrupole_coupling_size_MHz": 2.58, "highest_NQR_line_MHz": 1.32}, "Ga": {"Vzz_1e21_V_per_m2": -3.78, "asymmetry": 0.0, "Vzz_axis": "along c", "isotope": "69Ga", "quadrupole_coupling_size_MHz": 15.6, "highest_NQR_line_MHz": 7.81}, "Sn1": {"Vzz_1e21_V_per_m2": -7.57, "asymmetry": 0.0}, "Sn2": {"Vzz_1e21_V_per_m2": 0.12, "asymmetry": 0.47}}}, "ground_state": {"method": "r²SCAN", "program": "our DFT code", "energy_above_hull_meV_per_atom": 24, "magnetic_order": "none"}, "notes_on_the_results": {"notes": ["In 10²¹ V/m², Vzz comes out as −0.03 (asymmetry 0.00) at Ni1. That isn't given as a value, since it changes much with the k-points.", "By Löwdin's projections, Ga's p orbital along the axis of Vzz holds 0.97 electrons, and the two across it 0.77 each on average. These counts move charge from anions to cations, so they compare only between sites with like neighbours, and to about 0.03 electron. In our tests an imbalance of under 0.2 electron followed the gradient poorly.", "The gradient at Ni2 and Ni3 is less sure than the known error says. In our repeats of gradients over 0.3 × 10²¹ V/m² that passed our other checks, our DFT code's and VASP's sizes differed by over a quarter at 17 of 48 sites of Ni and 12 of 44 of Ir, against 4% of all others.", "At Y, Ni2, Ni3, Sn1 and Sn2, a coarser mesh of k-points may change the gradient by up to a quarter, or by 0.04 × 10²¹ V/m² where it is small."]}, "run_times": {"this_property": ["Our DFT code, r²SCAN single point with electric field gradients (10 atoms, 2,250 k-points): 42 s on 16 vCPUs (AMD EPYC).", "Our DFT code, r²SCAN single point with electric field gradients (10 atoms, 1,024 k-points): 1.9 min on 4 vCPUs (Intel Xeon).", "Our DFT code, r²SCAN single point (10 atoms, 486 k-points): 94 s on 4 vCPUs (Intel Xeon).", "Together these used 25 vCPU-minutes."]}}